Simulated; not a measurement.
{"subject": "Diffusion of one Au adatom on Ag(100)", "series": ["Adatoms on Ag(100), in which the adatom changes", "Au adatoms on metals' fcc (100) faces, in which the substrate's metal changes"], "substrate": "The cell has Ag₈₀ and one adatom, in 11.53 × 11.53 Å at 90°, and is 23.7 Å high. It was cut from the fcc crystal (a = 4.077 Å in r²SCAN+rVV10), with close-packed rows along x, and its lowest 32 atoms are held. The clean slab was relaxed in each semilocal method, also from one random shake, which found nothing lower by over 0.02 eV. No other reconstruction was tried, whatever the real face does.", "method": {"r²SCAN+rVV10": "Plane-wave PAW in the DFT code, with a cutoff of 450 eV (the middle of a smooth one), 3 × 3 k-points centred on Γ, Gaussian smearing of 0.15 eV extrapolated to zero, and a dipole correction. Sites and saddles were run without spin, unless a test of each found a lower magnetic state. Each site and saddle is converged to 0.03 eV/Å on DFT's own forces, and each saddle's DFT curvature along its path is negative or nearly zero, unless a doubt says otherwise. Forces had an SCF tolerance of 1e-6 eV an atom, which is looser than the default. Each energy had the default, and the program's search for lower electronic states.", "PBEsol": "Converged in the same way at its own lattice constant (-0.6%), with a cutoff of 420 eV. Its points began at r²SCAN+rVV10's, and it had no search of its own for other sites or paths.", "RPBE": "Converged in the same way at its own lattice constant (+3.3%), with a cutoff of 420 eV. Its points began at r²SCAN+rVV10's, and it had no search of its own for other sites or paths.", "search": "The learned potential PET-MAD-S v1.6.0, corrected to this case's 14 r²SCAN+rVV10 points, proposed the structures. From 4 unlike places it found 1 site and traced 1 path between sites, and 2 exchanges with one surface atom, of which DFT followed the lowest if it came within about 0.6 eV of the hops. Every energy here is DFT's, but which sites a saddle joins, and the stability of each point in other directions, rest on that corrected potential.", "left_out": "The energies have no zero-point or thermal part, and no spin–orbit coupling. The cell is neutral, and the surface has no defects but those named."}, "known_errors": ["Against 87 measured barriers on flat faces, mostly of metals, r²SCAN+rVV10's median error is 26% (0.08 eV), more often too high than too low, which misses our mark of 20%. Between cases that share an adatom or a substrate and differ by over 0.1 eV, it has the right order in 169 of 186 pairs, with a mean error of 47% of the mean difference. The measurements have errors too, and those of different laboratories sometimes differ severalfold. On the 67 that all three have, the median errors are 25% in r²SCAN+rVV10, 26% in PBEsol and 19% in RPBE.", "Against 26 measured adsorption energies of metal atoms, nearly all on metals, r²SCAN+rVV10's median error is 26% (0.53 eV; always guessing the measured median gives 15%), and it binds too strongly in 21. That misses our mark of 10%.", "A harder search from other starts, begun on another potential, was made for 24 random cases of this sort. It changed none of 31 barriers by over 0.03 eV, and 2 more had a value in only one of the searches. Rearranged structures are only met by chance, and it met one over 0.1 eV below the usual search's lowest in 1 of those cases. In one its lowest site was 1.6 eV (20%) higher.", "In 15 random cases on flat metals, two more layers with a finer k-mesh and more vacuum changed barriers by a mean of 0.01 eV (2% of their mean size) and at most 0.03 eV, and adsorption energies by a mean of 0.04 eV (1% or less of their mean size) and at most 0.14 eV. In 1 case the larger cell gave no barrier. In one more the two cells' lowest sites were unlike structures, 2.8 eV apart.", "In 11 random cases on flat metals, a wider cell changed barriers by a mean of 0.01 eV (3% of their mean size) and at most 0.07 eV, and adsorption energies by a mean of 0.04 eV (1% of their mean size) and at most 0.11 eV. In one more the two cells' lowest sites were unlike structures, 1.1 eV apart."], "meanings": "An adsorption energy is from the clean slab and the free atom, and is negative where the atom binds. A barrier for hopping is the highest saddle on the lowest route that was found from the adatom's lowest site to a copy of it, less that site's energy. A structure counts as rearranged, and not as a site, if an atom of the slab has left its place, or if the adatom lies over 2 Å below where it would touch the slab from above (by covalent radii). In an exchange the adatom takes a surface atom's place, and that atom becomes the adatom. Its barrier also counts from the lowest site.", "energies_eV": {"barrier for hopping, in the easiest direction": {"r²SCAN+rVV10": 0.656, "PBEsol": 0.68, "RPBE": 0.479}, "barrier for exchange with a surface atom": {"r²SCAN+rVV10": 0.596, "PBEsol": 0.642, "RPBE": 0.457}, "adsorption energy": {"r²SCAN+rVV10": -3.392, "PBEsol": -3.266, "RPBE": -2.321}}, "agreement_between_methods": ["The barrier for hopping spans 0.201 eV among these 3 methods, or 33% of their mean size.", "The adsorption energy spans 1.071 eV among these 3 methods, or 36% of their mean size.", "Of the easiest hop and exchange, exchange is lower in r²SCAN+rVV10, PBEsol and RPBE.", "They agree on the sign of each energy that more than one of them gives."], "rates_per_second": {"about": "At 25, 100, 250 and 400 °C, for crossing one copy of that saddle from the site that its barrier counts from, by transition-state theory with no tunnelling or recrossing. Every method takes r²SCAN+rVV10's prefactors, which treat the adatom alone, on a held slab, as a quantum harmonic oscillator. The prefactors haven't been checked against measurements, and an error of 0.1 eV in a barrier changes a rate 49-fold at 25 °C and 5.6-fold at 400 °C.", "hopping, in the easiest direction": {"prefactor": "2.1e12, 2.1e12, 2.1e12, 2.1e12 (from vibrations of 2.2, 2.2 and 2.7 THz at the site, and 2.1 and 3.1 THz across the saddle)", "r²SCAN+rVV10": "1.7e1, 2.8e3, 9.9e5, 2.5e7", "PBEsol": "6.6e0, 1.3e3, 5.8e5, 1.7e7", "RPBE": "1.7e4, 7.0e5, 5.0e7, 5.3e8", "fastest_over_slowest": "2.5e3, 5.2e2, 86, 32"}, "exchange with a surface atom": {"prefactor": "2.1e12, 2.1e12, 2.1e12, 2.1e12 (assumed to be that for hopping in the easiest direction, so these rates may be tenfold off or more)", "r²SCAN+rVV10": "1.7e2, 1.8e4, 3.7e6, 7.1e7", "PBEsol": "2.9e1, 4.4e3, 1.3e6, 3.2e7", "RPBE": "3.9e4, 1.4e6, 8.2e7, 7.8e8", "fastest_over_slowest": "1.3e3, 3.2e2, 61, 24"}}, "routes_in_r²SCAN+rVV10": {"barrier for hopping, in the easiest direction": "Routes of this height span the whole plane. On the corrected potential one of them has 1 move, of 2.9 Å, and advances by (0.0, 2.9) Å.", "barrier for exchange with a surface atom": "On the corrected potential the Ag atom that is pushed out ends 4.0 Å from where the adatom was."}, "sites_and_saddles_in_r²SCAN+rVV10": {"lowest site": {"place": "a fourfold hollow", "nearest_neighbours_A": "4 Ag at 2.72", "height_over_the_clean_slab's_outermost_atom_A": 1.74, "most_displaced_atom_of_the_slab": "Ag, by 0.09 Å", "adatom's_Bader_charge_e": -0.34, "adatom's_Hirshfeld_moment_muB": 0.0, "change_in_the_work_function_eV": 0.1, "atoms_around_the_adatom_A": "Au 0.00 0.00 0.00; Ag -1.50 -1.50 -1.71; Ag -1.50 1.50 -1.71; Ag 1.50 -1.50 -1.71; Ag 1.50 1.50 -1.71; Ag 0.00 0.00 -3.74"}, "saddle of the hop": {"energy_over_the_lowest_site_eV": 0.656, "place": "a bridge", "nearest_neighbours_A": "2 Ag at 2.63", "height_over_the_clean_slab's_outermost_atom_A": 2.11, "most_displaced_atom_of_the_slab": "Ag, by 0.09 Å", "adatom's_Bader_charge_e": -0.35, "adatom's_Hirshfeld_moment_muB": 0.0, "change_in_the_work_function_eV": 0.18, "adatom's_rough_share_of_the_motion_along_the_path": 0.94, "atoms_around_the_adatom_A": "Au 0.00 0.00 0.00; Ag -1.53 0.00 -2.13; Ag 1.53 0.00 -2.14; Ag -1.44 -2.87 -2.08; Ag -1.44 2.87 -2.08; Ag 1.44 2.87 -2.08; Ag 1.44 -2.87 -2.08"}, "saddle of the exchange": {"energy_over_the_lowest_site_eV": 0.596, "nearest_neighbours_A": "2 Ag at 2.62, 1 Ag at 2.63, 1 Ag at 2.83, 1 Ag at 2.95", "height_over_the_clean_slab's_outermost_atom_A": 0.98, "most_displaced_atom_of_the_slab": "Ag, by 1.69 Å, with its neighbours 2 Ag at 2.63, 1 Au at 2.63, 1 Ag at 2.86, 1 Ag at 3.04 Å", "adatom's_Bader_charge_e": -0.37, "adatom's_Hirshfeld_moment_muB": 0.0, "change_in_the_work_function_eV": 0.1, "adatom's_rough_share_of_the_motion_along_the_path": 0.49, "atoms_around_the_adatom_A": "Au 0.00 0.00 0.00; Ag 2.15 -1.13 -0.99; Ag -1.13 2.15 -0.99; Ag -1.86 -1.86 0.10; Ag 1.89 1.89 -0.94; Ag 0.44 0.44 -2.88; Ag -2.41 0.54 -2.97; Ag 0.54 -2.41 -2.97; Ag -0.78 -3.98 -1.03; Ag -3.98 -0.78 -1.03"}, "end of the exchange": {"nearest_neighbours_A": "1 Ag at 2.72, 1 Ag at 2.81, 2 Ag at 2.84, 2 Ag at 2.86, 1 Ag at 2.89, 2 Ag at 2.96", "height_over_the_clean_slab's_outermost_atom_A": -0.03, "most_displaced_atom_of_the_slab": "Ag, by 2.67 Å, with its neighbours 1 Au at 2.72, 2 Ag at 2.73, 1 Ag at 2.74 Å", "place": "in the place of the atom that it pushed out", "adatom's_Bader_charge_e": -0.38, "adatom's_Hirshfeld_moment_muB": 0.0, "change_in_the_work_function_eV": -0.12, "atoms_around_the_adatom_A": "Au 0.00 0.00 0.00; Ag -1.46 -1.45 1.78; Ag 1.41 1.41 -1.99; Ag 2.84 -0.04 0.03; Ag -0.04 2.84 0.03; Ag 1.41 -1.49 -1.99; Ag -1.49 1.41 -1.99; Ag -1.48 -1.48 -1.99; Ag 0.01 -2.96 0.04; Ag -2.96 0.01 0.04; Ag -0.04 -0.03 -4.02; Ag 2.85 2.85 0.02; Ag 2.87 -2.93 0.02; Ag -2.93 2.87 0.02; Ag -2.96 -2.96 0.05"}}, "clean_surface": {"work_function_eV": {"r²SCAN+rVV10": 4.29, "PBEsol": 4.39, "RPBE": 4.06}, "top_layer's_d_band_centre_from_the_Fermi_level_eV": {"r²SCAN+rVV10": {"Ag": -4.38}}}, "free_atom": {"moment_muB": {"r²SCAN+rVV10": 1.0, "PBEsol": 1.0, "RPBE": 1.0}}, "run_times": ["r²SCAN+rVV10 relaxation of a bulk metal in the DFT code (1 atoms): 8 s on 8 vCPUs (AMD EPYC).", "r²SCAN+rVV10 relaxation of a clean slab (80 atoms): 456 s on 16 vCPUs (AMD EPYC).", "search for sites and paths on the learned potential PET-MAD-S v1.6.0 (81 atoms): 133 s on 8 vCPUs (Intel Xeon).", "r²SCAN+rVV10 single points that steer the search in the DFT code, 2 runs (81 atoms): 18 s each on one H100.", "search for sites and paths on the learned potential PET-MAD-S v1.6.0, corrected to the DFT points so far, 2 runs (81 atoms): 163 to 281 s each on 8 vCPUs (AMD EPYC, Intel Xeon).", "r²SCAN+rVV10 points that settle a minimum, and its search for lower states, in the DFT code, 2 runs (81 atoms): 38 to 44 s each on one H100.", "r²SCAN+rVV10 points that settle a saddle, and its search for lower states, in the DFT code, 2 runs (81 atoms): 42 to 47 s each on one H100.", "r²SCAN+rVV10 single point of a clean slab, with the search for lower states, in the DFT code (80 atoms): 440 s on 16 vCPUs (AMD EPYC).", "r²SCAN+rVV10 states of a free atom in the DFT code (1 atoms): 21 s on 8 vCPUs (AMD EPYC).", "r²SCAN+rVV10 single points for the adatom's vibrations in the DFT code, 2 runs (81 atoms): 23 to 24 s each on one H100.", "PBEsol relaxation of a bulk metal in the DFT code (1 atoms): 8 s on 8 vCPUs (AMD EPYC).", "PBEsol relaxation of a clean slab, 2 runs (80 atoms): 26 to 237 s each on 16 vCPUs (AMD EPYC).", "PBEsol single point of a clean slab, with the search for lower states, in the DFT code (80 atoms): 247 s on 16 vCPUs (AMD EPYC).", "PBEsol states of a free atom in the DFT code (1 atoms): 10 s on 8 vCPUs (AMD EPYC).", "PBEsol points that settle a minimum, and its search for lower states, in the DFT code (81 atoms): 32 s on one H100.", "PBEsol points that settle a saddle, and its search for lower states, in the DFT code, 2 runs (81 atoms): 34 to 45 s each on one H100.", "RPBE relaxation of a bulk metal in the DFT code (1 atoms): 8 s on 8 vCPUs (AMD EPYC).", "RPBE relaxation of a clean slab, 2 runs (80 atoms): 24 to 261 s each on 16 vCPUs (AMD EPYC).", "RPBE single point of a clean slab, with the search for lower states, in the DFT code (80 atoms): 280 s on 16 vCPUs (AMD EPYC).", "RPBE states of a free atom in the DFT code (1 atoms): 9 s on 8 vCPUs (AMD EPYC).", "RPBE points that settle a minimum, and its search for lower states, in the DFT code (81 atoms): 29 s on one H100.", "RPBE points that settle a saddle, and its search for lower states, in the DFT code, 2 runs (81 atoms): 38 s each on one H100."]}